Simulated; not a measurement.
{"formula": "TlSCN", "space_group": "Pbcm", "property": "refractive index and optical absorption", "method": {"name": "r²SCAN by independent particles, moved to HSE06's gap, without excitons, local fields, phonons or spin–orbit coupling", "program": "dft", "known_error": "In our tests on 54 crystals with direct gaps over 1.2 eV, it missed the refractive index measured below the gap by 3% on average, while Abbe numbers were about a quarter too high, and absorption near the edge was often only half the measured."}, "notes": ["Local fields, which are strong in a molecule or a molecular ion, would lower the index most along its bonds, and can halve the birefringence. If p, d or f levels of Tl form a band edge, spin–orbit coupling mixes them, which can brighten a weak or forbidden transition, though not one that parity forbids, and can shrink the spread between polarisations.", "The onsets share the error of HSE06's gap. In our tests on 56 compounds of Tl, Pb or Bi, HSE06 without spin–orbit coupling missed the measured gap by 0.5 eV on average, and was usually too wide.", "The remaining notes are on the crystal's structure and ground state.", "The gap in r²SCAN is typically 20 to 30% too narrow, by our tests.", "With spin–orbit coupling a gap in r²SCAN is usually too narrow, so it needn't be nearer the real one than the gap without."], "caution": "Some of these results are doubtful; see the notes after them.", "values": {"refractive_index_at_long_wavelengths": 2.19, "electronic_permittivity": 4.82, "refractive_index_at_589_nm": 2.31, "refractive_index_at_589_nm_by_polarisation": {"along a": 2.39, "along b": 2.44, "along c": 2.09}, "birefringence_at_long_wavelengths": 0.311, "birefringence_at_589_nm": 0.354, "abbe_number": 13, "onset_of_direct_absorption_at_1_per_μm_eV": 3.18, "onset_above_band_gap_eV": 0.5, "onset_of_direct_absorption_at_10_per_μm_eV": 3.84, "direct_absorption_at_589_nm_per_μm": 0, "efficiency_of_an_ideal_solar_cell_0.5_μm_thick_by_direct_absorption_percent": 2.3}, "structure": {"cell": {"a": 6.81, "b": 6.78, "c": 7.526}, "sites": [["Tl", "4c", 0.2083, 0.25, 0], ["C", "4d", 0.2382, 0.7193, 0.25], ["N", "4d", 0.118, 0.5937, 0.25], ["S", "4d", 0.4032, 0.8936, 0.25]], "relaxed_in": "r²SCAN", "starting_structure": "a calculated one from the Materials Cloud three-dimensional crystals database, as copied in the data set Massive Atomic Diversity"}, "ground_state": {"method": "r²SCAN", "program": "dft", "energy_above_hull_meV_per_atom": 165, "magnetic_order": "none"}, "notes_on_the_results": {"notes": ["Every transition is moved up by 0.36 eV, which makes the least direct gap 3.06 eV, as in HSE06. The band gap in HSE06 is 2.68 eV, and without phonons nothing is absorbed between the two.", "The transition across r²SCAN's least direct gap, at Γ, is forbidden or nearly so: its Kane energy 2|p|²/m is under 0.01 eV. The first transition at that point whose mean Kane energy is 1 eV or more lies 1.68 eV higher.", "Some polarisation reaches 1 per μm at 3.14 eV, and at 3.63 eV all of them do, a spread of 0.49 eV. By axis, it is first reached at 3.63 eV along a, 3.55 eV along b and 3.14 eV along c.", "Up to 10 eV, the mean ε₂, smoothed, has a peak of 8.1 at 4.9 eV.", "Sunlight (AM1.5G) offers 4.2 mA/cm² above the band gap of 2.68 eV, of which a film 500 nm thick on a mirror, with no reflection at its front, absorbs 1.1 by direct transitions. With only the radiative loss of a perfect absorber with that gap, a film's efficiency would be 2.3%. With so indirect a gap a real film also absorbs with a phonon's help, as silicon does, and could be far more efficient.", "Spin–orbit coupling, which is left out, narrows the least direct gap by 0.24 eV, and may move the onsets by as much."]}, "run_times": {"this_property": ["HSE06 single point with band energies (16 atoms, 36 k-points, bands at 5 k-points): 27 s on 16 vCPUs (AMD EPYC).", "r²SCAN single point with independent-particle optics, 2 runs (16 atoms, 54 k-points): 15 s (1 k-point for the optics, 31 empty bands) and 5.5 min (66 empty bands) on 4 vCPUs (AMD EPYC).", "Together these used 30 vCPU-minutes."]}}